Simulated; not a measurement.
{"formula": "Ge3Se4", "space_group": "C2/m", "property": "orbital make-up of the electronic states", "method": {"name": "r²SCAN, with Löwdin's projections of the states", "program": "our DFT code", "known_error": "In our tests on 61 crystals, our DFT code and VASP agreed within 0.05 eV on a centre and 1 point on a share nine times in ten, but another choice of orbitals often changes a share by 10 to 60% of itself, and typically moves a centre by 0.1 eV, or by 0.3 for an early metal's d and 0.7 for a metal's p."}, "notes": ["Our DFT code projects the states on free atoms' orbitals, made orthogonal by Löwdin's method, and our own script averages over energy, so counts and shares are approximate.", "A shell's centre is the mean energy of the middle 80% of its filled states, over all its element's atoms, and its marks are the means around their 10% and 90% points. Its count includes its share of the bonds, so a formally empty shell has one too.", "Energies are from the Fermi level, and states are counted down to −17 eV. A shell may have gaps between its marks, so its centre is a mean and needn't be a level. Weight in a distant band can pull a mark far out, and the centre too.", "Densities of states are of both spins, and are converged to about 5%, except beside narrow peaks and in dips. Those at the Fermi level are averaged over about 0.1 eV, so beside a steep edge they take in its tail.", "The rest of the states lies in shells that aren't named, such as most elements' outer s, or in no orbital, as between the atoms.", "These states are calculated without spin–orbit coupling, which would split Se 4p."], "values": {"filled_shells": {"Ge 4s": {"electrons_per_atom": 1.7, "centre_eV": -7.57, "lower_mark_eV": -12.1, "upper_mark_eV": -1.2}, "Ge 4p": {"electrons_per_atom": 2.1, "centre_eV": null, "lower_mark_eV": null, "upper_mark_eV": -1.8}, "Se 4p": {"electrons_per_atom": 4.3, "centre_eV": -3.14, "lower_mark_eV": -7.1, "upper_mark_eV": -1.1}}, "states_at_the_fermi_level_per_eV_per_atom": 0.33, "mean_states_per_eV_per_atom_in_ranges_from_the_fermi_level": {"−1.5 to 0 eV": 0.4, "−0.3 to 0 eV": 0.35, "0 to 0.3 eV": 0.34, "0 to 1.5 eV": 0.19}, "shares_at_the_fermi_level_percent": {"Se 4p": 59, "Ge 4s": 26, "Ge 4p": 10, "the rest": 5}, "states_at_the_fermi_level_per_eV_per_atom_of_its_element": {"Ge 4s": 0.2, "Ge 4p": 0.075, "Se 4p": 0.34}}, "structure": {"cell": {"a": 14.49, "b": 3.759, "c": 6.601, "beta": 116.31}, "sites": [["Ge", "2a", 0, 0, 0], ["Ge", "4i", 0.261, 0, 0.2813], ["Se", "4i", 0.126, 0, 0.4556], ["Se", "4i", 0.3742, 0, 0.0332]], "relaxed_in": "r²SCAN", "starting_structure": "a calculated one from the Alexandria database"}, "ground_state": {"method": "r²SCAN", "program": "our DFT code", "energy_above_hull_meV_per_atom": 133, "magnetic_order": "none"}, "notes_on_the_results": {"notes": ["Part of Ge 4p lies far down, among the s bands, which pull its lower mark down to −13.7 eV, and can pull its centre too, which comes out at −5.11 eV, so neither is given as a value.", "Within 1.5 eV of the Fermi level the density of states, per eV and atom and averaged over about 0.1 eV, is highest (0.77) at the lower end of that range. Within 1.5 eV of the Fermi level it is lowest (0.020) at +1.30 eV."]}, "run_times": {"this_property": ["Our DFT code, r²SCAN single point with density of states (7 atoms, 600 k-points, 3,564-point k-mesh for the density of states): 36 s on 16 vCPUs (AMD EPYC)."]}}